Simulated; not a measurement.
{"property": "adsorption energy beyond DFT", "adsorbate": "SiCl4", "adsorbate_name": "silicon tetrachloride", "adsorbate_formula": "Cl4Si", "surface": "bare Mo(110)", "series": ["Adsorption of the chlorosilanes on bare Mo(110), changing the number of Cl", "Adsorption of the methylchlorosilanes on bare Mo(110), changing the number of Cl", "Adsorption of the compounds SiX4 on bare Mo(110), changing the ligands", "Adsorption of the compounds MCl4 on bare Mo(110), changing the central atom M", "Adsorption of SiCl4 on the close-packed faces of bare metals, changing the metal", "Adsorption of SiCl4 on the metals, nitrides and oxides that meet in selective deposition, changing the surface"], "definition": "The energy of the slab with one adsorbate, less those of the relaxed clean slab and the free adsorbate, so that a negative one means binding. It has no zero-point, thermal or spin–orbit term.", "slab": "The slab was cut from the bulk crystal, with 4 atomic layers. The lowest 2 are held at the bulk's places. Its cell has 64 Mo, and one adsorbate on one side, which is 0.89 per nm².", "structures": "A value beyond DFT is from single points on r²SCAN+rVV10's lattice and structures, and not at its own minimum. The structure with the adsorbate is the lowest found in which it stays whole, from poses that learned potentials proposed. 3 of its Cl are each bonded to 1 Mo of the surface.", "methods": {"RPA": "Exact exchange and the RPA's correlation on PBEsol's orbitals, with PAW, cutoffs of 570 eV for the orbitals and 200 eV for the response, and the DFT code's own corrections for that cutoff and for the mesh. It takes the whole slab, without spin, in a cell 26 Å high, with a shifted 2×2 mesh, and the free adsorbate in a box. The slab has Fermi–Dirac smearing of 0.1 eV.", "the functionals": "Plane-wave PAW DFT, with a dipole correction and Gaussian smearing of 0.2 eV, extrapolated to none. r²SCAN+rVV10 relaxed the slabs at a cutoff of 570 eV with a Γ-centred 3×3 mesh. rev-vdW-DF2 and vdW-DF2 each relaxed the lowest structure and its references again, with no search of its own (so a looser form may be lower in it) and with the slab scaled to its own lattice, at 510 eV (570 for vdW-DF2). The free adsorbate is in a box, at Γ with 0.01 eV of smearing. The DFT code's cutoffs are the middle of a smooth edge, and its single points have its search for lower electronic states. The slab's runs have no spin."}, "known_errors": {"beyond DFT": "This sort of face and adsorbate is unchecked against measurements. Against 16 measured energies of NH₃ and small organic molecules on Cu, Ag, Au and Pt, RPA erred by 0.12 eV (18%) on average, and missed our marks for changes between like cases; r²SCAN+rVV10 erred by 0.22 eV (31%) in the same cases. In tests of convergence alone, a finer mesh or a higher response cutoff moved the RPA by 0.01 eV (1%) on average.", "the functionals": "Against 16 measured energies of NH₃ and small organic molecules on Cu, Ag, Au and Pt, r²SCAN+rVV10 failed our check. It missed them by 0.22 eV on average (31% of their mean), always binding too strongly, and changes between like cases by 0.22 eV (42%). The other methods' errors in the energies were 11% in rev-vdW-DF2, 34% in vdW-DF2 and 55% in RPBE (4 cases). None of those adsorbates had Cl or Si. Against the RPA on its own structures, on Cu, Ru, Mo and TiN, r²SCAN+rVV10 bound molecules more strongly by 0.42 eV on average (44%, in 38 cases), and atoms and radicals by 0.45 eV (12%, in 17). rev-vdW-DF2 did so by 21% and 13%. In 70 random cases, two searches that were at least as thorough as this one differed by over 0.05 eV in five (by up to 1.2 eV, or about 50%), and in a sixth only one of them found a minimum with the molecule whole. So a lower structure is missed in a few per cent or more. In 25 cases, 1.3 to 2 times the area moved the energy by 0.02 eV on average (1%), and 0.19 at most. On ten metallic faces two more held layers moved CO's and O's energies by 0.06 eV on average (2%), and by 0.13 at most."}, "notes": ["In r²SCAN+rVV10 the search also met a lower product of a reaction, so the whole adsorbate is at best metastable."], "adsorption_energy_eV": {"RPA": -0.43, "r²SCAN+rVV10": -0.77, "rev-vdW-DF2": -0.67, "vdW-DF2": -0.39}, "agreement": "All the methods agree on the sign.", "structure": {"about": "In Å, from the slab's nearest atom, with z along the outward normal.", "cell_ang": [[10.891, 0.0, 0.0], [-3.63, 10.268, 0.0], [0.0, 0.0, 28.0]], "adsorbate": ["Si 1.53 0.86 3.43", "Cl -0.21 0.04 2.74", "Cl 3.10 -0.24 2.74", "Cl 1.73 2.78 2.74", "Cl 1.51 0.87 5.45"], "nearest_atoms_of_the_slab": ["Mo 0.00 0.00 0.00", "Mo 1.83 2.59 0.00", "Mo 2.76 -0.01 -0.02", "Mo 5.48 0.01 -0.07", "Mo 3.65 -2.58 -0.07", "Mo 0.92 5.16 -0.07", "Mo -2.73 0.01 -0.07", "Mo -0.92 2.60 -0.09", "Mo 0.92 -2.58 -0.07", "Mo 4.58 2.59 -0.07"]}, "run_times": ["the RPA on PBEsol's orbitals, in the DFT code (69 atoms): 310 s on one H100.", "the RPA on PBEsol's orbitals, in the DFT code (64 atoms): 246 s on one H200.", "the RPA on PBEsol's orbitals, for the free adsorbate, in the DFT code (5 atoms): 21 s on one H100."]}